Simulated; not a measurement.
{"formula": "Y2ZnGa5", "space_group": "I4mm", "property": "optical response and colour of a metal", "method": {"name": "r²SCAN", "program": "dft", "known_error": "In our tests on 21 metals, its reflectance near 633 nm missed the measured one by 4 percentage points in the median, but by 19 to 28 in copper, TiN and AuAl₂, and in an earlier test by 38 in VN."}, "notes": ["The spectrum is that of independent particles, without local fields or spin–orbit coupling. The free electrons' damping isn't calculated, but taken as 0.1 eV. The transitions between bands are smeared by 0.1 eV, and their lifetimes, which would smooth peaks and dips, are left out.", "A reflectance is a flat surface's at normal incidence, and the colour is that of its mirror reflection in daylight. They and ε are means over polarisations. The film is free-standing and has that mean ε, and the sunlight is AM1.5G. The sphere is far smaller than the wavelength, and a value for a range is a mean over photon energy.", "The lowest plasmon is taken as the first energy at which ε₁ rises through zero with an ε₂ under 2, or under 5 if that zero is sharp. The strongest peak of energy loss can lie far higher. Over 8 eV ε₁ often grazes zero, so the plasmon can be many eV wide, and another zero could have counted. Its energy hasn't been tested against measurement."], "values": {"unscreened_plasma_energy_of_free_electrons_eV": 5.03, "polarisation_of_plasmon_and_onset": "none, as they are those of the mean ε", "lowest_plasmon_eV": 14.15, "interband_onset_eV": null, "reflectance_percent": {"450 nm": 72, "550 nm": 72, "633 nm": 72, "650 nm": 72}, "permittivity_at_633_nm": {"ε1": -17, "ε2": 39}, "interband_ε2": {"0.5 eV": 60, "0.75 eV": 54, "1 eV": 32, "1.25 eV": 47, "1.5 eV": 53, "2 eV": 37, "3 eV": 11, "5 eV": 7.0}, "plasmonic_quality_−ε1/ε2_at_633_nm": 0.44, "colour_CIELAB": {"L*": 88, "a*": -1, "b*": 0, "C*": 1}, "sunlight_absorbed_by_an_opaque_piece_percent": 30, "daylight_through_a_10_nm_film_percent": 12, "width_of_hyperbolic_range_eV": 0.0, "absorption_of_a_small_sphere_in_water_um2_per_um3": {"400 to 700 nm": 9.8, "700 to 1350 nm": 2.9}, "mean_interband_ε2_from_800_to_2500_nm": 48}, "structure": {"cell": {"a": 5.96, "c": 8.538}, "sites": [["Y", "4b", 0, 0.5, 0], ["Zn", "2a", 0, 0, 0.0546], ["Ga", "2a", 0, 0, 0.4689], ["Ga", "8c", 0.2348, 0.2348, 0.7495]], "relaxed_in": "r²SCAN", "starting_structure": "a calculated one from the Alexandria database"}, "ground_state": {"method": "r²SCAN", "program": "dft", "energy_above_hull_meV_per_atom": 89, "magnetic_order": "none"}, "notes_on_the_results": {"notes": ["The mean ε₁ first rises through zero at 0.99 eV, but with an ε₂ of 35 that is too damped to count as a plasmon. The lowest zero that is sharp, or has little loss, is the plasmon at 14.15 eV.", "Up to 8 eV, the mean ε₂ of the transitions between bands has a local peak of 53 at 1.5 eV. It is already over 1 at 0.3 eV, the lowest energy that is looked at, so no onset is given. A clear window, in which it stays under 1 just above the plasmon, is looked for only where the plasmon lies under 5 eV.", "At 633 nm, depending on the polarisation, it reflects 73% across c and 70% along c, a contrast of 3 points.", "The absorption of a small sphere of it in water has no strong, clear peak between 0.5 and 5 eV, but rises to 76 μm² per μm³ by 5 eV. The sphere's plasmon needs ε₁ near −3.5 and a small ε₂."]}, "run_times": {"this_property": ["r²SCAN single point with independent-particle optics (8 atoms, 400 k-points, 200-point k-mesh for the optics, 106 bands, k·p interpolation between the k-points): 70 s on 4 vCPUs (AMD EPYC)."]}}